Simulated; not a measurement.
{"formula": "Li4PtHfO6", "space_group": "C2", "property": "refractive index and optical absorption", "method": {"name": "r²SCAN by independent particles, moved to HSE06's gap, without excitons, local fields, phonons or spin–orbit coupling", "program": "dft", "known_error": "In our tests on 54 crystals with direct gaps over 1.2 eV, it missed the refractive index measured below the gap by 3% on average, while Abbe numbers were about a quarter too high, and absorption near the edge was often only half the measured."}, "notes": ["If p, d or f levels of Pt form a band edge, spin–orbit coupling mixes them, which can brighten a weak or forbidden transition, though not one that parity forbids.", "If this gap lies between the filled and the empty d levels of Pt, excitations within that shell can absorb light far below it.", "The onsets share the error of HSE06's gap. We have no test on such crystals, and in our tests on nine compounds of Pd, Pt or Ir without moments, none an oxide, fluoride or chloride, HSE06 missed the measured gap by 0.3 eV on average, either way.", "Coordinates of k are in the reciprocal axes of the conventional cell.", "The remaining notes are on the crystal's structure and ground state.", "In our tests on compounds of Rh, Ir, Pd, Pt or Au with oxygen or a halogen, the gap in r²SCAN was typically 30 to 50% narrower than HSE06's, which may itself be too wide."], "values": {"refractive_index_at_long_wavelengths": 2.07, "electronic_permittivity": 4.3, "refractive_index_at_589_nm": 2.13, "refractive_index_at_589_nm_by_polarisation": {"perpendicular to the ab plane": 2.06, "along a": 2.16, "along b": 2.16}, "birefringence_at_long_wavelengths": 0.094, "birefringence_at_589_nm": 0.106, "abbe_number": 28, "onset_of_direct_absorption_at_1_per_μm_eV": 4.32, "onset_above_band_gap_eV": 0.25, "onset_of_direct_absorption_at_10_per_μm_eV": 4.47, "direct_absorption_at_589_nm_per_μm": 0, "efficiency_of_an_ideal_solar_cell_0.5_μm_thick_by_direct_absorption_percent": 0.0}, "structure": {"cell": {"a": 5.175, "b": 9.014, "c": 5.188, "beta": 108.6}, "sites": [["Li", "2a", 0, 0, 0], ["Li", "2a", 0, 0.3141, 0], ["Li", "2a", 0, 0.6883, 0], ["Li", "2b", 0, 0.1642, 0.5], ["Pt", "2b", 0, 0.8313, 0.5], ["Hf", "2b", 0, 0.4989, 0.5], ["O", "4c", 0.2332, 0.6678, 0.7407], ["O", "4c", 0.2473, 0.8358, 0.2624], ["O", "4c", 0.2414, 0.9902, 0.7367]], "relaxed_in": "r²SCAN", "starting_structure": "a calculated one from the Open Quantum Materials Database"}, "ground_state": {"method": "r²SCAN", "program": "dft", "energy_above_hull_meV_per_atom": 21, "magnetic_order": "none"}, "notes_on_the_results": {"notes": ["Every transition is moved up by 1.34 eV, which makes the least direct gap 4.20 eV, as in HSE06. The band gap in HSE06 is 4.08 eV, and without phonons nothing is absorbed between the two.", "The transition across r²SCAN's least direct gap, at the zone-boundary point k = (0, 1, 0.5), is forbidden or nearly so: its Kane energy 2|p|²/m is under 0.01 eV. The first transition at that point whose mean Kane energy is 1 eV or more lies 1.72 eV higher.", "The polarisations' onsets lie close together: their spread, from where one reaches 1 per μm to where all do, is 0.06 eV.", "Up to 11 eV, the mean ε₂, smoothed by 0.1 eV, has peaks of 2.3 at 4.7 eV, 6.2 at 6.3 eV, 5.8 at 7.3 eV and 5.3 at 8.6 eV."]}, "run_times": {"this_property": ["HSE06 single point with band energies (12 atoms, 100 k-points, bands at 7 k-points): 36 s on 16 vCPUs (AMD EPYC).", "r²SCAN single point with independent-particle optics (12 atoms, 160 k-points, 80-point k-mesh for the optics, 86 bands, k·p interpolation between the k-points): 62 s on 4 vCPUs (Intel Xeon).", "r²SCAN single point with independent-particle optics (12 atoms, 160 k-points, 1 k-point for the optics, 28 empty bands): 50 s on 4 vCPUs (Intel Xeon).", "Together these used 17 vCPU-minutes."]}}